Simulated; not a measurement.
{"formula": "TeO1.75S0.25", "space_group": "P4_12_12", "property": "random alloy", "of": {"alloy": "Te(O1-xSx)2", "x": 0.125}, "method": {"name": "r²SCAN on a special quasirandom cell of 120 atoms, at 0 K and without the entropy of mixing; the gap is HSE06's without spin–orbit coupling, self-consistent on one k-point, plus what a dense mesh adds in the end members, and with degenerate band edges averaged", "program": "The DFT code, and icet 4.0 for the arrangement", "known_error": "In our tests on 150 semiconductors to which it gave 1 to 4 eV, HSE06 missed the measured gap by 0.3 eV on average, and was up to about 1 eV too narrow in ionic ones."}, "notes": ["The gap with spin–orbit coupling is HSE06's, less the 0.09 eV that the coupling takes from the end members' gaps in r²SCAN, in proportion.", "The distances are means over each shared site's 2 nearest atoms.", "Coordinates of k are in the reciprocal axes of the conventional cell."], "values": {"band_gap_eV": 3.07, "band_gap_with_spin_orbit_eV": 2.98, "gap_type": null, "bowing_at_this_x_eV": null, "end_members_gaps_in_this_structure_eV": {"TeO2": 4.16, "TeS2": 1.73}, "mixing_energy_meV_per_atom": 52.7, "interaction_parameter_eV_per_shared_site": 0.723, "formation_energy_eV_per_atom": -0.852, "density_g_per_cm3": 5.3, "volume_Å3_per_atom": 17.07, "volume_above_vegards_law_percent": 4.3, "mean_nearest_neighbour_distances_Å": {"Te–O": 2.01, "Te–S": 2.49}}, "structure": {"cell": {"a": 5.07, "c": 7.978}, "sites": [["Te", "4a", 0.0416, 0.0416, 0], [{"O": 0.875, "S": 0.125}, "8b", 0.1384, 0.274, 0.1818]], "relaxed_in": "r²SCAN", "starting_structure": "one between the relaxed TeO2 and TeS2, both begun in the structure of TeO2, which is a measured one from the Crystallography Open Database"}, "ground_state": {"method": "r²SCAN", "program": "dft", "energy_above_hull_meV_per_atom": 160}, "notes_on_the_results": {"notes": ["The valence top has only 13% of its weight near k = (0.33, 0, 0). So the gap is neither direct nor indirect, and may be that of an impurity level within TeO2's gap.", "The bowing has no value, since a band edge is unlike the end members'. Taken as they stand, the gaps would give 7.45 eV.", "That figure is of the gap from near k = (0.33, 0, 0) to near k = (0.24, 0.24, 0), which is 4.16 eV in TeO2 and 1.95 in TeS2.", "By a learned potential, TeS2 would distort in this structure and gain 35 meV per atom. Its energy and volume leave that out, while the alloy's cell was free to distort, so the mixing energy may be too low, and the departure from Vegard's law may be the distortion's.", "Among measured and predicted phases the hull is of Te2SO7 (Pmn2_1) and Te, and lies 107 meV per atom below the end members in this structure, from which the mixing energy is taken.", "The structure is the supercell's average, in TeO2's symmetry, and the atoms lie up to 0.64 Å from its sites. A learned potential took the relaxation's first steps, and DFT finished it.", "The formation energy is relative to trigonal Te, O₂ molecules and orthorhombic S₈."]}, "run_times": {"this_property": ["r²SCAN single point, 3 runs (12 atoms): from 3 s (36 k-points) to 8 s (216 k-points) on 4 vCPUs (AMD EPYC), summing to 18 s.", "r²SCAN relaxation (12 atoms, 75 k-points, 7 steps): 8 s on 4 vCPUs (AMD EPYC).", "r²SCAN single point with band energies, 3 runs (12 atoms, 75 k-points): from 6 s (bands at 13 k-points) to 10 s (bands at 60 k-points) on 4 vCPUs (AMD EPYC), summing to 25 s.", "r²SCAN+SOC single point with band energies (12 atoms, 36 k-points, bands at 14 k-points): 6 s on 16 vCPUs (AMD EPYC).", "The learned potential PET-MAD, first guess at the structure, which DFT may not use (12 atoms): 31 s on 4 vCPUs (AMD EPYC).", "r²SCAN single point, 5 runs (12 atoms): from 10 s (36 k-points, spin-polarised) to 53 s (80 k-points) on 4 vCPUs, summing to 1.9 min.", "r²SCAN relaxation, 3 runs (12 atoms, 36 k-points): from 11 s (2 steps) to 35 s (8 steps) on 4 vCPUs (Intel Xeon), summing to 69 s.", "r²SCAN relaxation (120 atoms, 2×2×2 k-mesh, 10 steps): 5.0 min on 16 vCPUs (Intel Xeon).", "r²SCAN single point with band energies, 5 runs (12 atoms): from 8 s (10 k-points, bands at 5 k-points) to 28 s (36 k-points, bands at 33 k-points) on 4 vCPUs (Intel Xeon), summing to 1.7 min.", "r²SCAN single point with band energies (120 atoms, 1 k-point, bands at 12 k-points): 3.8 min on 16 vCPUs (Intel Xeon).", "The learned potential PET-MAD, relaxations of the shaken end members, with the choice of their supercell (120 atoms): 7.2 min on 4 vCPUs (AMD EPYC).", "HSE06 single point with band energies, 4 runs (12 atoms, bands at 5 k-points): from 16 s (10 k-points) to 56 s (75 k-points) on 16 vCPUs, summing to 2.1 min.", "icet and the learned potential PET-MAD, search for a special quasirandom structure, and its relaxation to start DFT from (120 atoms): 7.3 min on 4 vCPUs (AMD EPYC).", "r²SCAN+SOC single point with band energies, 2 runs (12 atoms, 10 k-points, bands at 5 k-points): 21 to 38 s each on 4 vCPUs (Intel Xeon).", "HSE06 single point with unfolded bands (120 atoms, 1 k-point, bands at 4 k-points): 34 min on 32 vCPUs (Intel Xeon).", "Together these used 23 vCPU-hours.", "Of these, the runs added for a random alloy's supercell (methods run: r²SCAN, a learned potential, HSE06, r²SCAN+SOC) used 23 vCPU-hours.", "A calculation may also rest on runs that weren't added for it.", "Its runs, timed or not, include those on its pure end members."]}}